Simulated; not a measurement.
{"series": "Ru(dmpd)2* → Ru(CH3C(CH2)CHC(CH2)CH2)(dmpd)* + H* (dmpd is 2,4-dimethylpentadienyl, C7H11) on Ru(10-15)", "what_changes": "the layer that covers the face", "about": "These values are gathered from the members' own records, and the series may have further members that aren't given here. A pair of members is compared in the methods that have both. The methods disagree on it if two put it in opposite orders, each by more than any stated margin, and it's otherwise too close to tell if one is within that margin. Signs are counted likewise. A percentage is null where the mean size is within the margin. Agreement between methods doesn't show that they're right.", "quantities": [{"quantity": "the top above the free molecule, in eV", "methods_and_checks": ["Plane-wave PAW DFT. rev-vdW-DF2 made the structures and vibrations, from starts that learned potentials proposed, and r²SCAN+rVV10, optB88-vdW and RPBE are single points on those structures. optB88-vdW is close kin to rev-vdW-DF2, so their agreement shows little. RPBE has no dispersion, so it binds large fragments too weakly, to the slab and to each other. A star marks what is adsorbed. Energies are electronic, with no zero-point energy unless they say so. PET-MAD ran with D3 dispersion. A covered cell keeps its whole layer, and no barrier to getting through that is counted. Against 15 barriers of small molecules on Ru, Rh, Ir and NiAl, derived from measurements (three are those of functionals that match molecular beams, one of them RPBE), the mean absolute error was 0.41 eV (46% of the mean size) in rev-vdW-DF2, 0.50 (55%) in r²SCAN+rVV10, 0.35 (39%) in optB88-vdW and 0.16 (18%) in RPBE. On average rev-vdW-DF2 put the 7 from the gas 0.56 eV (77%) too low, the 5 splittings on the surface 0.29 eV (31%) too low and the 3 recombinations 0.28 eV (22%) too high. In rev-vdW-DF2, 29 differences between them of over 0.2 eV (0.87 on average) were 58% off, and 86% had the right sign. So rev-vdW-DF2 missed our pass mark (0.2 eV and 25%, with differences under 50% off and 85% right in sign). RPBE met it. Trends between faces are barely tested. No measured case had a halogen, a precursor or a large ligand, or was on Mo or a silicide. That check is of clean faces. Among spectators only two values were checked, water's binding among O on Ru and CO's barrier to burning among O on Rh (with 0.44 of a layer, against the measured 0.5), and the mean absolute error was 0.18 eV (20% of the mean size) in rev-vdW-DF2, 0.33 (37%) in r²SCAN+rVV10, 0.18 (21%) in optB88-vdW and 0.27 (30%) in RPBE. These are too few for a pass."], "members": [{"member": "none", "rev-vdW-DF2": -4.01, "r²SCAN+rVV10": -4.66, "optB88-vdW": -3.72, "RPBE": -0.67}, {"member": "dmpd*, 2 in the cell, or 1.2 a nm² (dmpd is 2,4-dimethylpentadienyl, C7H11)", "note": "Its own record lists doubts.", "rev-vdW-DF2": -2.92, "r²SCAN+rVV10": -3.36, "optB88-vdW": -2.76, "RPBE": 1.41}, {"member": "CO*, 10 in the cell, or 5.9 a nm²", "note": "Its own record lists doubts.", "rev-vdW-DF2": -3.2, "r²SCAN+rVV10": -3.82, "optB88-vdW": -2.93, "RPBE": 1.83}, {"member": "NH*, 10 in the cell, or 5.9 a nm²", "note": "Its own record lists doubts. ", "rev-vdW-DF2": -1.24, "r²SCAN+rVV10": -1.74, "optB88-vdW": -1.14, "RPBE": 2.41}, {"member": "O*, 10 in the cell, or 5.9 a nm²", "note": "Its own record lists doubts. ", "rev-vdW-DF2": -2.25, "r²SCAN+rVV10": -2.83, "optB88-vdW": -2.11, "RPBE": 1.54}, {"member": "H*, 20 in the cell, or 11.8 a nm²", "note": "Its own record lists doubts.", "rev-vdW-DF2": -1.59, "r²SCAN+rVV10": -2.16, "optB88-vdW": -1.19, "RPBE": 2.18}], "agreement": {"margin": 0.05, "all methods but RPBE": {"on_each_member's_sign": {"agree": 6, "disagree": 0}, "on_each_pair's_order": {"agree": 14, "disagree": 0, "too_close_to_tell": 1}}, "all methods": {"on_each_member's_sign": {"agree": 1, "disagree": 5}, "on_each_pair's_order": {"agree": 12, "disagree": 2, "too_close_to_tell": 1}}, "r²SCAN+rVV10 against rev-vdW-DF2": {"on_each_member's_sign": {"agree": 6, "disagree": 0}, "on_each_pair's_order": {"agree": 15, "disagree": 0}, "mean_difference": -0.56, "mean_absolute_difference_as_percent_of_the_mean_size": 22.1, "mean_absolute_difference_in_changes_between_members_as_percent_of_their_mean_size": 7.3}, "optB88-vdW against rev-vdW-DF2": {"on_each_member's_sign": {"agree": 6, "disagree": 0}, "on_each_pair's_order": {"agree": 14, "disagree": 0, "too_close_to_tell": 1}, "mean_difference": 0.227, "mean_absolute_difference_as_percent_of_the_mean_size": 8.9, "mean_absolute_difference_in_changes_between_members_as_percent_of_their_mean_size": 10.6}, "RPBE against rev-vdW-DF2": {"on_each_member's_sign": {"agree": 1, "disagree": 5}, "on_each_pair's_order": {"agree": 13, "disagree": 2}, "mean_difference": 3.98, "mean_absolute_difference_as_percent_of_the_mean_size": 157.2, "mean_absolute_difference_in_changes_between_members_as_percent_of_their_mean_size": 54.3}}}]}